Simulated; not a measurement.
{"formula": "BaTa2O6", "space_group": "C2/m", "property": "Bader charges", "method": {"name": "r²SCAN, with Bader's analysis of the density", "program": "our DFT code", "known_error": "In our tests on over 100 crystals, our DFT code's and VASP's mean charges of an element differed by 0.01 e in the median, and by about 0.3 e at most, in perchlorates, where our DFT code's match a calculation with all the electrons."}, "notes": ["Sites are numbered by element in the order of the structure's list, and are given only where an element's atoms differ by 0.05 e or more.", "A Bader charge is not an oxidation state: in a salt it's usually smaller, and in an alloy it also counts how the atoms share the space.", "Our own script averages the atoms' charges, and gives any maximum of the density on a bond between two like atoms of a non-metal or metalloid to those atoms.", "The values leave out spin–orbit coupling.", "The remaining notes are on the crystal's structure and ground state.", "In a wide-gap oxide of Ti, V, Nb, Ta, Mo or W, the gap in r²SCAN is typically 0 to 15% below the measured edge of absorption, by our tests."], "values": {"mean_charges_e": {"Ba": 1.68, "Ta": 2.96, "O": -1.27}, "charges_of_unlike_sites_e": {"O1": -1.25, "O2": -1.31, "O3": -1.23}, "mean_basin_volumes_Å3": {"Ba": 25.3, "Ta": 9.6, "O": 16.1}}, "structure": {"cell": {"a": 9.926, "b": 3.901, "c": 7.873, "beta": 112.29}, "sites": [["Ba", "2a", 0, 0, 0], ["Ta", "4i", 0.1729, 0, 0.6098], ["O", "4i", 0.0061, 0, 0.6636], ["O", "4i", 0.3028, 0, 0.4394], ["O", "4i", 0.3097, 0, 0.8426]], "relaxed_in": "r²SCAN", "starting_structure": "a calculated one from the Alexandria database"}, "ground_state": {"method": "r²SCAN", "program": "our DFT code", "energy_above_hull_meV_per_atom": 66, "magnetic_order": "none"}, "notes_on_the_results": {"notes": ["The remaining notes are on the crystal's structure and ground state.", "The crystal lies 66 meV per atom above another structure of this formula, one built by analogy with a form of BaNb₂O₆, in space group Pbam."]}, "run_times": {"this_property": ["Our DFT code, r²SCAN single point with Bader charges (9 atoms, 288 k-points): 19 s on 4 vCPUs (AMD EPYC)."]}}